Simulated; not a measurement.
{"film": "amorphous In–Zn oxide (In:Zn = 1:2)", "defect": "an oxygen vacancy", "method": "Plane-wave PAW DFT in VASP 6.6.1, with the potentials In_d, Ga_d_GW, Zn, O and H, at 450 eV, in a periodic amorphous cell of about 72 metal atoms, made self-consistent at the one k-point (¼, ¼, ¼). Each run begins with a rough one in PBEsol, which in a charged cell gives a BRMIX warning, as it starts from neutral atoms. Every run is a single point at a structure that r²SCAN relaxed in our DFT code, in a cell that a learned potential had quenched. A defect's structure is a minimum from a search about one site. It needn't be the lowest there, nor its charge the stable one. The cell has one defect for about 100 O, and a uniform background cancels any charge. Its O are matched to the perfect film's by the least movement, which also names any vacant site, and a distance from the defect is from the nearest of that site and its H. r²SCAN and LAK are meta-GGAs, and HSE06 is a screened hybrid. A shift is a core electron's binding energy, as XPS sees it, less its element's mean in the perfect cell. An initial-state shift has no hole, and is that of the depth of r²SCAN's 1s level, for the metals too. A shift with the hole comes from the cost in total energy of taking an electron from one atom's O 1s, In 3d, Ga 2p or Zn 2p shell and out of the cell, while the valence electrons relax, without spin, and the atoms and the other core electrons are held. That cost less the 1s level's depth is set against its mean over eight O, or two atoms of that metal, drawn at random from the perfect cell, and the difference is added to the initial-state shift. A defect's cell is aligned with the perfect one on the levels of the half of the atoms that lie furthest from the defect. The atoms described are any hydroxyl's O, the nearest metal to any H on metal and, where electrons are trapped, the nearby metal or pair of metals whose spheres gain most s electrons in r²SCAN. Beside an H, those must also match the metals that hold the electrons in our DFT code. If that leaves no O or no metal, the most changed one is added, which is that within 4 Å whose 1s level the defect moves most, up or down. In, Ga and Zn count as bonded to O within 2.65, 2.35 and 2.5 Å, and to H within 2.45, 2.2 and 2.25, and H to O within 1.3.", "film's_making": "The film is modelled by 7 cubic, periodic and stoichiometric cells of 156 atoms, with no surface and no hydrogen of their own. A learned potential cooled each from a melt, at 10 K/ps from 1,900 to 700 K, at no pressure. 1 more of this film's cells was dropped for beginning to crystallise. r²SCAN relaxed the cells to zero pressure, though a cube keeps a shear stress of about 1 GPa, and aged them: it put a vacancy (neutral, and +2) or a proton at each O, or a hydride beside each metal atom, relaxed, undid that and relaxed again, and kept any form that was over 0.04 eV lower with no O–O or metal–metal bond. A wider search can still find lower ones. A sputtered or ALD film isn't made so, and its structure may differ.", "known_errors": "An initial-state shift can have the wrong sign beside a defect: in our first 450 or so defects, r²SCAN's hole added 0.4 to 1.0 eV at a hydroxyl, and took 0.3 to 1.0 eV from a metal with trapped electrons, 0.2 ± 0.1 from a hydride's metal and 0.1 ± 0.2 from an O beside a vacancy. Beside a charged defect that was alone, with no free carriers, the shifts would be roughly 0.2 eV higher for each positive charge and lower for each negative one, which can be 100% of them, and that isn't added. The few drawn atoms leave the zero of the shifts with a hole unsure by about 0.04 eV, or 8% of a shift of 0.5 eV. In five defects' cells, a cutoff of 600 eV or four k-points moved r²SCAN's shifts by at most 0.01 eV, or 2% of their mean size. Between gases, such shifts were within about 5% of those of PySCF with all electrons, though each metal had only two or three gases. No larger cell was tried, and no second code has repeated a film.", "lab_check": "Against hydroxyls' measured O 1s shifts in eight crystalline hydroxides and oxyhydroxides, r²SCAN's were 14% (0.16 eV) off on average, mostly too small, which passes our bar of 25%. LAK's and HSE06's were 12% off. In amorphous InGaZnO₄, ZnGa₂O₄ and ZnAl₂O₄, seven separations of O 1s from a metal's line, less the same in that metal's own oxide, were 92% (0.23 eV) off in r²SCAN, which misses that bar, though the sources themselves scatter by 0.1 to 0.3 eV. The shifts of metal–metal bonds in GaSe and InSe had the right sign and were 33% too small, but are too few for a test. No shift at a vacancy or a hydride was checked.", "series": "XPS shifts: oxygen vacancies in amorphous In–Zn oxide (In:Zn = 1:2)", "cell": {"name": "cell 6, site 117", "atoms_with_no_defect": "In24 Zn48 O84", "side_Å": 12.61, "film's_density_g/cm³": 6.17}, "charge": "+2", "metals_about_the_vacant_site_in_the_perfect_film": "In2Zn2", "atoms_within_4_Å_of_the_defect_or_described_below,_by_their_numbers_in_this_cell,_xyz_in_Å": "the vacant site: 0.00 0.00 0.00; O 152: 0.32 -0.81 -1.30; Zn 64: 0.49 1.43 -1.51; Zn 53: -2.30 0.40 0.14; In 17: 1.06 0.84 1.96; O 84: 1.92 1.46 0.17; In 15: 0.60 -2.34 0.16; O 73: 1.51 -1.28 1.78; Zn 66: -1.32 -0.79 -2.35; O 98: -2.57 -1.26 -0.81; O 88: -0.22 2.54 1.76; O 110: -1.01 -2.55 1.57; O 82: -2.56 -0.32 1.86; O 89: -0.91 1.08 -2.86; O 72: -2.50 2.08 -0.63; In 18: 2.30 -0.93 -2.33; O 104: 0.01 3.28 -0.95; O 116: 2.07 1.24 -2.68; O 93: 2.35 -2.64 -1.11; In 13: -1.27 -1.13 3.32; O 153: -0.12 0.55 3.73; Zn 56: 1.45 3.48 0.38; In 16: -1.53 3.60 0.52", "about_this_form": ["A wider search in r²SCAN has since found a lower form at this site and charge.", "The film doesn't go back once this defect is undone, so its changes include a lasting rearrangement."], "atoms": [{"line": "O 1s of atom 116", "is": "the most changed O within 4 Å", "neighbours_(and_how_many_O_each_metal_has)": "Zn at 1.97 Å (4 O), Zn at 1.97 Å (5 O), In at 2.16 Å (5 O), In at 2.21 Å (5 O)", "from_the_defect_Å": 3.61, "in_the_perfect_film": "Zn at 1.98 Å (4 O), Zn at 2.10 Å (4 O), In at 2.11 Å (5 O), In at 2.15 Å (5 O)", "moved_from_there_Å": 0.32, "initial-state_shift_in_r²SCAN_eV": -0.15, "of_which_the_change_from_the_perfect_film_eV": -0.58, "shift_with_the_hole_eV": {"r²SCAN": -0.1, "LAK": -0.09, "HSE06": -0.11}}, {"line": "Zn 2p of atom 53", "is": "the most changed metal within 4 Å", "neighbours": "O at 1.86, 1.88 and 1.93 Å; nearest metal Zn at 2.86 Å", "from_the_defect_Å": 2.34, "in_the_perfect_film": "O at 1.96, 1.96, 1.99 and 1.99 Å; nearest metal Zn at 2.91 Å", "moved_from_there_Å": 0.36, "initial-state_shift_in_r²SCAN_eV": 1.02, "of_which_the_change_from_the_perfect_film_eV": 1.01, "shift_with_the_hole_eV": {"r²SCAN": 0.8, "LAK": 0.82, "HSE06": 0.84}}], "other_atoms_within_4_Å": {"columns": "the atom (and its neighbours), its distance from the defect in Å, its initial-state shift in r²SCAN, and the change in that from the perfect film, in eV", "rows": ["O 152 (In2Zn2) 1.56 0.11 0.25", "Zn 64 (5 O, was 4 O) 2.14 -0.28 -0.06", "In 17 (5 O, was 6 O) 2.39 0.05 0.24", "O 84 (In2Zn2) 2.42 0.03 0.17", "In 15 (5 O, was 6 O) 2.43 0.09 0.11", "O 73 (In4) 2.67 0.32 0.41", "Zn 66 (4 O) 2.80 0.23 0.49", "O 98 (In2Zn2) 2.97 0.11 0.25", "O 88 (In2Zn2) 3.10 -0.14 0.01", "O 110 (In3Zn) 3.16 -0.42 0.11", "O 82 (In2Zn2) 3.18 0.13 0.18", "O 89 (Zn4) 3.18 -0.32 -0.03", "O 72 (InZn3) 3.31 0.46 0.19", "In 18 (5 O) 3.40 -0.04 0.19", "O 104 (InZn3) 3.42 -0.26 -0.19", "O 93 (In3) 3.70 -0.40 0.08", "In 13 (5 O) 3.73 -0.20 -0.15", "O 153 (In3Zn) 3.78 -0.04 0.06", "Zn 56 (5 O) 3.79 -0.19 0.05", "In 16 (5 O) 3.94 -0.03 -0.09"]}, "initial-state_shifts_in_r²SCAN_of_the_cell's_83_O": {"mean_change_from_the_perfect_film_of_the_13_within_4_Å_eV": 0.07, "greatest_eV": {"here": 0.82, "at_the_same_sites_in_the_perfect_film": 0.61}, "number_over_+0.8_eV": {"here": 1, "at_the_same_sites_in_the_perfect_film": 0}}, "rough_addition_to_the_shifts_beside_the_defect_if_it_were_alone,_with_no_background_or_free_carriers,_as_a_point_charge_in_the_film's_calculated_static_permittivity_eV": 0.38, "mean_seconds_for_one_hole_on_16_vCPUs,_with_the_last_two_starting_from_r²SCAN's_orbitals": {"the start in PBEsol": 202, "r²SCAN": 348, "LAK": 528, "HSE06": 2001}, "run_times": ["r²SCAN ground state, with core levels and field gradients, in VASP, 2 runs (155 to 156 atoms): 397 to 470 s each on 16 vCPUs (AMD EPYC, Intel Xeon).", "single points with a core hole in r²SCAN, then LAK, then HSE06, in VASP, 2 runs (155 atoms): 2,491 to 3,670 s each on 16 vCPUs (AMD EPYC).", "LAK ground state, with core levels and field gradients, in VASP (155 atoms): 546 s on 16 vCPUs (Intel Xeon).", "HSE06 ground state, with core levels and field gradients, in VASP (155 atoms): 2,083 s on 16 vCPUs (AMD EPYC)."]}